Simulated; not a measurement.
{"formula": "NaPdAuO4", "space_group": "Imma", "property": "spin–orbit splittings at the band edges", "method": {"name": "r²SCAN with spin–orbit coupling", "program": "dft", "known_error": "In our tests on 11 semiconductors with no atom heavier than tellurium, r²SCAN's split-off energies were typically 5% under the measured ones (in Carrier and Wei, arXiv:cond-mat/0403409), while its gaps are usually too narrow, and its spin splittings have had only one test against measurement (Sakano et al., arXiv:1205.3005)."}, "notes": ["The bands, and so the gap, were made self-consistent with spin–orbit coupling, with no atom moved.", "The crystal has an inversion, which with time reversal keeps every level twofold, so no band's spins are split.", "Coordinates of k are in the reciprocal axes of the conventional cell."], "caution": "The crystal's structure or ground state is in some doubt; see the notes after the results.", "structure": {"cell": {"a": 6.091, "b": 6.09, "c": 10.013}, "sites": [["Na", "4e", 0, 0.25, 0.5979], ["Pd", "4c", 0.25, 0.25, 0.25], ["Au", "4a", 0, 0, 0], ["O", "8h", 0, 0.0405, 0.2721], ["O", "8i", 0.2086, 0.25, 0.0499]], "relaxed_in": "r²SCAN", "starting_structure": "a calculated one from the Alexandria database"}, "values": {"r²SCAN_gap_without_the_coupling_eV": 0.18, "r²SCAN_gap_with_the_coupling_eV": 0.22, "valence_top_at": "zone-boundary point k = (0, 0.5, 0.5)", "conduction_bottom_at": "near k = (0.35, 0.25, 0.02)", "valence_spin_splitting_meV": 0, "valence_spin_splitting_coefficient_α_eV_Å": 0, "conduction_spin_splitting_meV": 0, "conduction_spin_splitting_coefficient_α_eV_Å": 0}, "ground_state": {"method": "r²SCAN", "program": "dft", "energy_above_hull_meV_per_atom": 87, "magnetic_order": "none"}, "notes_on_the_results": {"notes": ["Without the coupling, neither edge is a threefold level that lies clear of the other bands, so no split-off energy is given.", "The remaining notes are on the crystal's structure and ground state.", "In r²SCAN, a gap as narrow as this crystal's is often half the real one, or less."]}, "run_times": {"this_property": ["r²SCAN+SOC single point with band energies (14 atoms, 75 k-points, with a search for the band edges over many further k-points): 17 s on 16 vCPUs (Intel Xeon)."]}}